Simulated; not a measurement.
{"formula": "Ga2Se3", "space_group": "Cc", "property": "the gap in a hybrid that is tuned to an exact condition in this crystal", "method": {"name": "an optimally tuned hybrid, starting from the crystal as relaxed in r²SCAN", "program": "Our DFT code; Quantum ESPRESSO 7.5 and the patched development version 8.0dev_s227 for the tuning; Wannier90 4.0.3", "run_in": "an optimally tuned hybrid with spin–orbit coupling", "in_general": "It is a PBE-based variant of Wing et al.'s hybrid (arXiv:2012.03278). Exact exchange has a share 1/ε∞ at long range. At short range it is tuned until removing an electron from a valence Wannier function costs its level's depth. Elements beyond Ni bring spin–orbit coupling. On 16 simple solids' measured cells, ours missed measured gaps by 0.13 eV on average, 0.4 at worst, allowing for omitted zero-point motion. Quantum ESPRESSO gives the energies, Wannier90 the function, pydefect the images' term and our DFT code the bands. Our own scripts find the share and the function's level and spread, and take spin–orbit coupling and off-mesh edges from a simpler hybrid.", "caveats": ["With r²SCAN's permittivity in place of a hybrid's, this version's gaps lay 0.1 eV under the published method's on average in 16 solids, and 0.3 eV under at most."]}, "notes": ["The crystal as relaxed in r²SCAN was calculated, with no atom moved, in a hybrid based on PBE whose share of exact exchange changes smoothly with the distance between electrons, from one value to another, and is half-way at 1.3 Å. That distance, set by a range parameter of 0.2 per bohr, is held fixed. Quantum ESPRESSO and Wannier90 tuned the share, and our DFT code gave the bands.", "The share at short range was tuned on a Wannier function of the topmost isolated valence bands (9 per formula unit), the one whose mean level was highest in a first trial. Its centre is at Se, and its spread is 2.28 Å²."], "structure": {"cell": {"a": 6.727, "b": 11.829, "c": 6.696, "beta": 108.6}, "sites": [["Ga", "4a", 0, 0.085, 0], ["Ga", "4a", 0.032, 0.2514, 0.5036], ["Se", "4a", 0.1342, 0.4146, 0.3631], ["Se", "4a", 0.145, 0.2565, 0.8898], ["Se", "4a", 0.1617, 0.0782, 0.3849]], "relaxed_in": "r²SCAN", "starting_structure": "a measured one from the Crystallography Open Database"}, "values": {"band_gap_by_the_optimally_tuned_hybrid_in_eV": 2.49, "excess_of_the_least_direct_gap_over_the_band_gap_by_the_optimally_tuned_hybrid_in_eV": 0, "tuned_share_of_exact_exchange_at_short_range_in_%": 33, "spread_of_the_Wannier_function_that_it's_tuned_on_in_Å²": 2.28}, "notes_on_the_results": {"notes": ["At long range the share is 14.4%, the inverse of the electronic permittivity, which by perturbation theory in r²SCAN is 6.94, the mean of the principal values 6.78, 6.81 and 7.22.", "In exact theory, taking an electron out of the highest filled level costs just that level's depth. A solid's bands are too spread out to show whether a hybrid obeys this, so it is asked of the function. In a cell of 40 atoms, with 0.30 eV added for the hole's periodic images, taking the electron out cost 0.14 eV more than the depth at a share of 26%, and within 0.01 eV of the depth at a share of 33%. A straight line through those gives the tuned share, 33.0%. An error of a tenth in the images' term would move that by 1.5 points.", "Band gap in the tuned hybrid, with spin–orbit coupling: 2.49 eV, direct, at Γ. Without the coupling the band gap is 2.56 eV. The change that the coupling makes was found on a coarser k-mesh."]}, "run_times": {"this_calculation": ["Our DFT code, r²SCAN DFPT permittivity and Born charges with their ground state (10 atoms, 4×4×4 k-mesh, 6×6×6 k-mesh for the density and further k-points of its own for the field's response): 11 min on 4 vCPUs (Intel Xeon Platinum 8175M).", "pydefect, image-charge correction: 2 s on 4 vCPUs (Intel Xeon).", "Our DFT code, PBE-based global hybrid single point with band energies, 2 runs (10 atoms): 40 s (3×3×3 k-mesh, bands at 5 k-points) and 53 s (36 k-points, bands at 3 k-points) on 16 vCPUs (AMD EPYC).", "Our DFT code, range-separated hybrid single point, 2 runs (10 atoms): 26 s (3×3×3 k-mesh) and 37 s (36 k-points) on 16 vCPUs (AMD EPYC).", "Our DFT code, r²SCAN+SOC single point with band energies (10 atoms, 3×3×3 k-mesh, with a search for the band edges over many further k-points): 47 s on 16 vCPUs (AMD EPYC).", "Our DFT code, PBE-based global hybrid+SOC single point with band energies (10 atoms, 3×3×3 k-mesh, bands at 1 k-point): 4.6 min on 32 vCPUs (Intel Xeon)."]}}